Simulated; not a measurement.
{"formula": "RbTlMnBr4", "space_group": "P2_1/m", "property": "band gap", "method": {"name": "HSE06, without phonons or spin–orbit coupling, but for the values that name the coupling", "program": "dft", "known_error": "In our tests on 44 magnetic insulators of 3d metals, HSE06 missed the measured gap, mostly an edge of absorption, by 0.7 eV on average, and was usually too wide."}, "notes": ["Whether the gap is direct is judged in the zone of the magnetic cell, which is twice as large as the crystal's primitive cell and folds its bands.", "Excitations within a partly filled d shell can absorb light far below this gap.", "That is with the moments along c, and is only an estimate, since a magnet's band edges may be other states in the two methods.", "The remaining notes are on the crystal's structure and ground state.", "r²SCAN+U+rVV10 can choose the wrong magnetic order, or give one to a crystal that really has none."], "values": {"band_gap_eV": 4.64, "gap_type": "indirect, but nearly direct", "least_direct_gap_eV": 4.66, "band_gap_with_spin_orbit_eV": 4.31, "sizes_of_the_largest_moments_within_atomic_spheres_μB": {"Mn": 4.39}}, "structure": {"cell": {"a": 7.274, "b": 7.397, "c": 9.394, "beta": 109.56}, "sites": [["Rb", "2e", 0.2001, 0.25, 0.0398], ["Tl", "2e", 0.2811, 0.25, 0.5776], ["Mn", "2e", 0.7869, 0.25, 0.2197], ["Br", "2e", 0.5684, 0.25, 0.3729], ["Br", "2e", 0.6235, 0.25, 0.9378], ["Br", "4f", 0.0234, 0.5077, 0.286]], "relaxed_in": "r²SCAN+U+rVV10 (U = 1.7 eV on Mn)", "starting_structure": "a calculated one from the Alexandria database"}, "ground_state": {"method": "r²SCAN+U+rVV10", "program": "dft", "energy_above_hull_meV_per_atom": 43, "band_gap_eV": 4.05, "band_gap_with_spin_orbit_eV": 3.72, "magnetic_order": "antiferromagnetic"}, "notes_on_the_results": {"notes": ["The gap with spin–orbit coupling is HSE06's, less the 0.33 eV that the coupling takes from the gap in r²SCAN+U+rVV10 on this structure."]}, "run_times": {"this_property": ["HSE06 single point with band energies (28 atoms, 9 k-points, bands at 8 k-points, spin-polarised): 1.8 min on 32 vCPUs (Intel Xeon)."]}}